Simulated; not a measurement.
{"formula": "ErBi2O4Cl", "space_group": "P4/mmm", "property": "point defect", "of": {"defect": "Pm on Bi's site"}, "method": {"name": "HSE06 supercell at one k-point, with the atoms held where r²SCAN left them after a search in PBEsol, and corrected for its size, with the 4f electrons of Pm held in the core, as many as Pm³⁺ has", "program": "VASP 6.6.1, with our DFT code for the band gap and the permittivities, and pydefect 0.10.1 for the correction", "known_error": "This sort of defect wasn't checked systematically, but donors' levels deeper than 0.1 eV were 0.3 eV from measured ones on average, and anion vacancies' 0.5 eV; any level at which the 4f shell of Pm gains or loses an electron is missing, and so is any charge that needs one."}, "notes": ["Charges from +4 to −2 were calculated, in a supercell of 64 atoms whose images lie 10.9 Å apart. There, at one mean-value k-point, away from Γ, VASP relaxed 18 defect structures with PBEsol, and then, with r²SCAN, the best at each charge that the defect held. A relaxation stops, often at its first step in the second functional, once it is predicted to gain under 4 meV more in the first or 8 meV in the second, and that gain is counted. One that runs out of steps may have up to 50 meV left. The size correction (after Kumagai and Oba) uses a static permittivity of 17 to 27 by axis.", "An electron that might trap itself beside it wasn't sought. Only the nearest neighbours are listed, so longer bonds may be left out.", "In such a compound of Bi, HSE06's gap may be too wide as well as too narrow, and the levels' depths err with it.", "The remaining notes are on the crystal's structure and ground state.", "Er is calculated as trivalent, with its 4f electrons held in the core, so their moment and levels are left out. Its PAW file is pslibrary's, regenerated with an added f projector that was set by agreement with VASP.", "The gap in r²SCAN is typically 20 to 30% too narrow, by our tests.", "With spin–orbit coupling a gap in r²SCAN is usually too narrow, so it needn't be nearer the real one than the gap without.", "The ground state's values with spin–orbit coupling are our DFT code's without it, plus the changes that VASP finds in r²SCAN, since our DFT code can't add it with our PAW files that hold 4f electrons in the core."], "caution": "Some of these results are doubtful; see the notes after them.", "values": {"host_band_gap_eV": 2.45, "stable_charges": null, "transition_levels": [{"charges": "+3/0", "above_valence_band_eV": null, "below_conduction_band_eV": null}]}, "structure": {"cell": {"a": 3.84, "c": 8.956}, "sites": [["Er", "1a", 0, 0, 0], ["Bi", "2h", 0.5, 0.5, 0.2761], ["O", "4i", 0, 0.5, 0.1513], ["Cl", "1b", 0, 0, 0.5]], "relaxed_in": "r²SCAN", "starting_structure": "a measured one from the Crystallography Open Database"}, "ground_state": {"method": "r²SCAN", "program": "our DFT code", "energy_above_hull_meV_per_atom": 0, "magnetic_order_without_4f_moments": "none"}, "notes_on_the_results": {"notes": ["VASP then ran HSE06 on four of the defect's structures and on the perfect cell, with the atoms held. Those are the states that were stable in r²SCAN or might become so, and the hybrid hasn't tested any other charge. The valence-band top is the perfect cell's highest level, moved by r²SCAN's step from its k-point to the true top, and the gap of 2.4 eV is HSE06's by our DFT code. These values leave out spin–orbit coupling, which narrows the ground state's gap by 0.16 eV. The 4f electrons of Er are held in the core, so any band edge, level or trapping that they would bring is left out.", "The study in r²SCAN has these doubts. At a charge of +1 no opposite charge draws the hole, and the perfect crystal may trap one about as deeply, as it did in about half of our other such cases. So that charge's energy and levels aren't settled. The closed shell at a charge of +2 came out unstable beside a stable open one, from whose structure it wasn't started. So a lower form or spin of it may have been missed, and its energy and levels aren't settled. Whether a charge more positive than 0 is stable isn't known, since that turns on an energy that this method can't give. The hybrid ran only on its structures, so a level beside a charge of +2 and +1 isn't settled here either.", "As the Fermi level rises through the gap, the defect's charge seems to go from +3 to 0. (+3/0) isn't settled, and came out 0.19 eV above the valence-band top and 2.26 eV below the conduction-band bottom. It takes more than one electron at once (negative U), and there the charge +2 lies 0.03 eV higher and +1 lies 0.49 eV higher. No negative state was found to be stable in the gap.", "Counting from the valence-band top, the study from r²SCAN's energies, in the same gap, has (+3/+1) at 0.09 eV; (+1/0) at 0.17 eV. That study's energy at a charge of +1 isn't plain r²SCAN's, whose self-interaction tends to spread a carrier. The trapped hole's energy is taken from its orbital, as calculated in the same structure without that carrier. Not all of that study's levels are settled.", "At a charge of 0, it has 4 O at 2.31 Å and 4 Cl at 3.12 Å, where Bi had 4 O at 2.22 Å. At a charge of +3, with one unpaired electron and 83% of the atoms' spin on two O, it has 4 O at 2.29 to 2.37 Å and 3 Cl at 2.83 to 2.96 Å, where Bi had 4 O at 2.22 Å, and lies 0.6 Å off the site, and 2 O atoms have moved 0.6 to 0.7 Å off their sites, and two O have formed a bond of 1.39 Å.", "At a charge of +3, HSE06 leaves a force of 2.1 eV/Å, net of any in the perfect cell, on an atom, so that state might gain up to some tenths of an eV by relaxing.", "The 4f electrons of Pm are held in the core, so any band edge, level or trapping that they would bring is left out. That near the valence-band top, and at so high a charge, (+3/0) may not lie in the gap at all, given the error of the correction for the cell's size.", "The remaining notes are on the crystal's structure and ground state.", "The ground state's band edges weren't searched for again with spin–orbit coupling, so its gap with that may be too wide."]}, "run_times": {"this_property": ["Our DFT code, r²SCAN single point, 2 runs (8 atoms): 7 s (72 k-points) and 8 s (294 k-points) on 4 vCPUs (AMD EPYC).", "Our DFT code, HSE06 single point with band energies (8 atoms, 72 k-points, bands at 2 k-points): 31 s on 16 vCPUs (AMD EPYC).", "Our DFT code, r²SCAN single point with band energies (8 atoms, 128 k-points, bands at 4 k-points): 10 s on 4 vCPUs (AMD EPYC).", "Our DFT code, r²SCAN DFPT Γ-point phonons, permittivity and Born charges with their ground state (8 atoms, 100 k-points, 400-point k-mesh for the field's response in a reduced basis, 1,176-point k-mesh for the sum of the electric susceptibility): 99 s on 16 vCPUs (AMD EPYC).", "pydefect, finite-size charge corrections, 25 runs: 1 to 6 s each on 4 vCPUs (AMD EPYC), summing to 63 s.", "Its runs, timed or not, include those on the perfect crystal, and the semilocal search for the defect's structures."]}}